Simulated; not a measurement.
{"formula": "ZnInAlTe4", "space_group": "I-4", "property": "phonon spectrum", "method": {"name": "harmonic phonons by finite displacements in r²SCAN+rVV10", "program": "The DFT code for the forces and phonopy 4.13 for the interpolation, with our own scripts for the force constants and sums", "known_error": "In our tests of r²SCAN on insulators without moments, the highest optical frequency at Γ, without any longitudinal shift, was typically 1.3% from the measured one (91 crystals) and the entropy at 298 K 1.2% (62), with nine in ten within about 6 and 4%, but one soft polar mode was 30% too low."}, "notes": ["The force constants are from frozen waves at 4 distinct wavevectors, on a superlattice that is at least 12 Å across.", "The LO–TO splitting is from Born charges and ε∞ found by perturbation theory with r²SCAN.", "The optical frequencies at Γ are without the shift of the longitudinal modes.", "The sums over the modes are given whether or not the crystal survives to each temperature, and leave out anharmonicity and thermal expansion.", "An instability between the calculated wavevectors could be missed, as could a weak one to a uniform strain.", "The Debye temperature is that of a Debye spectrum with the same mean frequency, and can lie far from the usual one, which rests on the sound waves.", "The dispersion's lines are in the reciprocal axes of the conventional cell, and run from Γ up to the wave that doubles the primitive cell. A point with * is interpolated, which is least sure for the lowest branches, and can make a real mode imaginary. At ζ = 0 the longitudinal modes have their shift for that direction.", "Wavevectors q are in the reciprocal axes of the conventional cell.", "The values leave out spin–orbit coupling.", "The remaining notes are on the crystal's structure and ground state.", "The gap in r²SCAN+rVV10 is typically 20 to 30% too narrow, by our tests.", "With spin–orbit coupling a gap in r²SCAN+rVV10 is usually too narrow, so it needn't be nearer the real one than the gap without."], "values": {"has_imaginary_modes": false, "highest_frequency_cm-1": 329, "optical_frequencies_at_gamma_cm-1": [57, 57, 66, 76, 76, 97, 103, 130, 143, 161, 161, 167, 167, 177, 185, 274, 316, 316], "highest_longitudinal_frequency_at_gamma_cm-1": 327, "frequencies_at_zone_boundary_cm-1": {"q = (1/2, 1/2, 0)": [33, 38, 45, 46, 51, 55, 67, 74, 101, 117, 133, 137, 161, 163, 167, 172, 175, 187, 277, 320, 329], "q = (1/2, 0, 1/2)": [38, 48, 51, 58, 61, 66, 67, 76, 92, 109, 117, 135, 163, 164, 168, 176, 177, 181, 271, 322, 326], "q = (0, 0, 1)": [44, 44, 49, 55, 55, 61, 61, 66, 80, 107, 130, 143, 159, 159, 171, 171, 173, 198, 289, 326, 326]}, "dispersion_cm-1": {"(ζ, 0, 0)": {"ζ = 0": [0, 0, 0, 57, 59, 66, 75, 76, 97, 103, 130, 143, 161, 161, 167, 177, 181, 185, 274, 316, 327], "ζ = 1/4*": [25, 30, 37, 54, 60, 64, 73, 74, 96, 103, 127, 140, 162, 164, 167, 175, 181, 183, 271, 319, 326], "ζ = 1/2*": [42, 45, 49, 54, 64, 67, 68, 75, 92, 108, 120, 133, 163, 165, 169, 175, 178, 180, 271, 322, 326], "ζ = 3/4*": [46, 48, 50, 56, 57, 62, 67, 69, 85, 109, 126, 133, 161, 165, 170, 172, 174, 190, 281, 325, 326], "ζ = 1": [44, 44, 49, 55, 55, 61, 61, 66, 80, 107, 130, 143, 159, 159, 171, 171, 173, 198, 289, 326, 326]}, "(ζ, ζ, 0)": {"ζ = 0": [0, 0, 0, 57, 59, 66, 75, 76, 97, 103, 130, 143, 161, 161, 167, 177, 181, 185, 274, 316, 327], "ζ = 1/8*": [16, 21, 30, 57, 59, 63, 74, 74, 97, 103, 129, 141, 162, 163, 167, 176, 180, 184, 272, 318, 326], "ζ = 1/4*": [30, 41, 49, 52, 56, 60, 67, 73, 96, 106, 129, 138, 163, 164, 168, 173, 177, 185, 272, 322, 324], "ζ = 3/8*": [37, 42, 48, 50, 52, 58, 61, 74, 99, 113, 133, 136, 162, 164, 169, 172, 175, 186, 274, 321, 327], "ζ = 1/2": [33, 38, 45, 46, 51, 55, 67, 74, 101, 117, 133, 137, 161, 163, 167, 172, 175, 187, 277, 320, 329]}, "(0, 0, ζ)": {"ζ = 0": [0, 0, 0, 57, 57, 66, 75, 75, 97, 103, 130, 143, 161, 161, 167, 167, 181, 196, 289, 316, 316], "ζ = 1/4*": [14, 14, 22, 57, 57, 64, 74, 74, 93, 106, 131, 141, 161, 161, 167, 167, 180, 196, 289, 318, 318], "ζ = 1/2*": [28, 28, 43, 57, 57, 58, 69, 69, 87, 109, 134, 137, 160, 160, 168, 168, 178, 197, 289, 321, 321], "ζ = 3/4*": [39, 39, 51, 56, 56, 59, 64, 64, 82, 108, 131, 141, 160, 160, 170, 170, 174, 198, 289, 324, 324], "ζ = 1": [44, 44, 49, 55, 55, 61, 61, 66, 80, 107, 130, 143, 159, 159, 171, 171, 173, 198, 289, 326, 326]}}, "density_of_states": {"bin_width_cm-1": 20, "percent_of_modes": [0, 6, 18, 14, 4, 6, 9, 0, 24, 5, 0, 0, 0, 4, 1, 0, 9]}, "mean_frequency_cm-1": 136, "mean_frequency_by_element_cm-1": {"Zn": 135, "In": 118, "Al": 280, "Te": 105}, "debye_temperature_of_the_mean_frequency_K": 261, "widest_gap_cm-1": 72, "branch_groups": [{"branches": 12, "range_cm-1": [0, 143], "kinetic_energy_percent": {"Te": 76, "In": 12}}, {"branches": 6, "range_cm-1": [159, 198], "kinetic_energy_percent": {"Te": 42, "Zn": 32, "In": 26}}, {"branches": 1, "range_cm-1": [270, 289], "kinetic_energy_percent": {"Al": 88, "Te": 11}}, {"branches": 2, "range_cm-1": [316, 329], "kinetic_energy_percent": {"Al": 89, "Te": 10}}], "zero_point_energy_meV_per_atom": 25.3, "vibrational_free_energy_meV_per_atom": {"50 K": 24, "100 K": 17, "200 K": -9, "298 K": -47, "600 K": -205, "1000 K": -475}, "vibrational_entropy_J_per_K_mol_atoms": {"50 K": 7.6, "100 K": 17.7, "200 K": 32.0, "298 K": 41.3, "600 K": 58.3, "1000 K": 70.9}, "isochoric_heat_capacity_J_per_K_mol_atoms": {"50 K": 11.1, "100 K": 18.0, "200 K": 22.5, "298 K": 23.8, "600 K": 24.6, "1000 K": 24.8}, "isochoric_specific_heat_at_298_K_J_per_g_K": 0.232, "mean_on_site_force_constant_N_per_m": {"Zn": 82, "In": 118, "Al": 135, "Te": 108}, "rms_displacement_along_one_axis_at_298_K_Å": {"Zn": 0.129, "In": 0.12, "Al": 0.12, "Te": 0.116}, "rms_displacement_along_one_axis_at_0_K_Å": {"Zn": 0.051, "In": 0.043, "Al": 0.055, "Te": 0.042}, "rms_displacement_by_axis_at_298_K_Å": {"Zn": {"c": 0.13, "perpendicular to c": 0.128}, "In": {"c": 0.125, "perpendicular to c": 0.118}, "Al": {"c": 0.112, "perpendicular to c": 0.124}, "Te": {"c": 0.116, "perpendicular to c": 0.117}}}, "structure": {"cell": {"a": 6.145, "c": 11.891}, "sites": [["Zn", "2a", 0, 0, 0], ["In", "2b", 0, 0, 0.5], ["Al", "2c", 0, 0.5, 0.25], ["Te", "8g", 0.2279, 0.2502, 0.8618]], "relaxed_in": "r²SCAN+rVV10", "starting_structure": "a calculated one, made by putting other elements into a structure from the Materials Project or the Crystallography Open Database and relaxing it with the learned potential PET-OMat"}, "ground_state": {"method": "r²SCAN+rVV10", "program": "dft", "energy_above_hull_meV_per_atom": 0, "magnetic_order": "none"}, "notes_on_the_results": {"notes": ["The zone's boundary is listed only where a wave doubles the cell. The softest mode there has 68% of its kinetic energy on Te and 18% on In."]}, "run_times": {"this_property": ["r²SCAN+rVV10 single point, 13 runs (7 atoms, 128 k-points): 20 to 36 s each on 4 vCPUs (AMD EPYC), summing to 7.0 min.", "r²SCAN+rVV10 single point, 38 runs (14 atoms, 64 k-points): 14 to 22 s each on 16 vCPUs (AMD EPYC), summing to 11 min.", "r²SCAN DFPT permittivity and Born charges with their ground state (7 atoms, 75 k-points, 7×7×7 k-mesh for the density and further k-points of its own for the field's response): 45 s on 16 vCPUs (AMD EPYC).", "phonopy, phonon spectrum and thermal properties from given force constants (7 atoms): 2 s on 4 vCPUs (AMD EPYC).", "phonopy, phonon density of states from given force constants (7 atoms): 2 s on 4 vCPUs (AMD EPYC).", "phonopy, phonon dispersion from given force constants (7 atoms): 2 s on 4 vCPUs (AMD EPYC).", "Together these used 3.7 vCPU-hours."]}}